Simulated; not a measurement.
{"formula": "CdGeAs2", "space_group": "I-42d", "property": "refractive index and optical absorption", "method": {"name": "r²SCAN+rVV10 by independent particles, moved to HSE06's gap, without excitons, local fields, phonons or spin–orbit coupling", "program": "dft", "known_error": "In our tests on 54 crystals with direct gaps over 1.2 eV, it missed the refractive index measured below the gap by 3% on average, while Abbe numbers were about a quarter too high, and absorption near the edge was often only half the measured."}, "caution": "Some of these results are doubtful; see the notes after them.", "values": {"refractive_index_at_long_wavelengths": 3.64, "electronic_permittivity": 13.2, "refractive_index_at_589_nm": 4.68, "refractive_index_at_589_nm_by_polarisation": {"across c": 4.65, "along c": 4.79}, "birefringence_at_long_wavelengths": 0.109, "birefringence_at_589_nm": 0.144, "abbe_number": null, "onset_of_direct_absorption_at_1_per_μm_eV": 0.76, "onset_above_band_gap_eV": 0.24, "onset_of_direct_absorption_at_10_per_μm_eV": 1.89, "direct_absorption_at_589_nm_per_μm": 29, "efficiency_of_an_ideal_solar_cell_0.5_μm_thick_by_direct_absorption_percent": 14.1}, "measured": ["The measured refractive index is 3.59, for light of 11 μm polarised along c, by refraction through a prism (quoted by Durvasula and Murarka, GACIAC HB-84-01, 1984).", "The measured refractive index is 3.503, for light of 11 μm polarised in the basal plane, by refraction through a prism (quoted by Durvasula and Murarka, GACIAC HB-84-01, 1984).", "An index that is measured with visible or near-infrared light lies above its long-wavelength limit, and the more so the nearer the light is to the gap.", "Measured: electronic permittivity 12.984 (chalcopyrite, along c).", "Measured: electronic permittivity 12.405 (chalcopyrite, in the basal plane).", "Measured: electronic permittivity 12.253 (chalcopyrite, in the basal plane).", "Measured: refractive index 3.4 (single crystal, 298 K, zero-frequency limit, electronic part only).", "Measured: refractive index 3.5078 (at 10000 nm, in the basal plane, 298 K).", "Measured: refractive index 3.59 (chalcopyrite, single crystal, at 10600 nm, along c).", "Measured: refractive index 3.6076 (at 2300 nm, in the basal plane, 298 K).", "Measured: refractive index 3.7545 (at 2400 nm, along c).", "Measured: refractive index 3.51 (single crystal, in the basal plane).", "Measured: refractive index 3.6775 (chalcopyrite, at 3000 nm, along c).", "Measured: size of the birefringence 0.086 (at 10600 nm).", "Measured: size of the birefringence 0.09 (chalcopyrite, approximate, ne - no positive)."], "structure": {"cell": {"a": 5.956, "c": 11.243}, "sites": [["Cd", "4a", 0, 0, 0], ["Ge", "4b", 0, 0, 0.5], ["As", "8d", 0.2784, 0.25, 0.125]], "relaxed_in": "r²SCAN+rVV10", "starting_structure": "a calculated one from the Materials Project"}, "ground_state": {"method": "r²SCAN+rVV10", "program": "dft", "energy_above_hull_meV_per_atom": 0, "magnetic_order": "none"}, "notes_on_the_results": {"notes": ["Every transition is moved up by 0.36 eV, which makes the least direct gap 0.52 eV, as in HSE06. That is also its band gap.", "The transition across r²SCAN+rVV10's least direct gap, at Γ, is allowed: its Kane energy 2|p|²/m is 4.8 eV, as a mean over polarisations (0.00 across c and 14 along c).", "Some polarisation reaches 1 per μm at 0.55 eV, and at 0.82 eV all of them do, a spread of 0.28 eV. By axis, it is first reached at 0.82 eV across c and 0.55 eV along c.", "Up to 8 eV, the mean ε₂, smoothed, has peaks of 14 at 2.4 eV and 16 at 3.9 eV.", "Light of 589 nm lies above the direct gap, so the index there is the real part of a complex one, which we haven't tested and which can change fast with the wavelength. The mean index doesn't rise from 656 nm to 486, where it is 4.45 and 3.68, so it has no Abbe number.", "Sunlight (AM1.5G) offers 66.0 mA/cm² above the band gap of 0.52 eV, of which a film 500 nm thick on a mirror, with no reflection at its front, absorbs 58.5. With only the radiative loss of a perfect absorber with that gap, a film's efficiency would be 14.1%. That is as uncertain as the absorption near the edge.", "The shift exceeds the gap that it corrects, so the strength of the absorption near the edge is uncertain.", "Spin–orbit coupling, which is left out, narrows the least direct gap by 0.06 eV, and may move the onsets by as much.", "The onsets share the error of HSE06's gap. In our tests on 27 semiconductors to which it gave under 1 eV, HSE06 missed the measured gap by 0.2 eV on average.", "The remaining notes are on the crystal's structure and ground state.", "In r²SCAN+rVV10, a gap as narrow as this crystal's is often half the real one, or less."]}, "run_times": {"this_property": ["HSE06 single point (8 atoms, 75 k-points): 37 s on 16 vCPUs (AMD EPYC).", "HSE06 single point with band energies (8 atoms, 75 k-points, bands at 3 k-points): 52 s on 16 vCPUs (AMD EPYC).", "r²SCAN+rVV10 single point with independent-particle optics, 2 runs (8 atoms, 200 k-points): 46 s (1 k-point for the optics, 11 empty bands) and 14 min (37 empty bands) on 4 vCPUs.", "Together these used 81 vCPU-minutes."]}}